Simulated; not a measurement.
{"formula": "Ba3RuO6", "space_group": "C2/m", "property": "surface energy and work function", "of": {"face": "(1 1 -1)", "terminations": ["O, with Ba at 0.22 Å beneath it as cut", "O, with BaRuO2 at 0.38 Å beneath it as cut"]}, "method": {"name": "r²SCAN on a slab", "program": "dft", "known_error": "In our r²SCAN tests on four faces of Fe and Ni, work functions were 0.25 to 1.0 eV too low, and Fe's mean surface energy matched measurement; other magnets' are untested."}, "notes": ["The slab was started in the crystal's magnetic order, and no other was tried at the face.", "The surface stress is rough: in our test on one face of a metal, it went from 0.8 to 1.9 N/m with the mesh and the thickness.", "The moments are sizes, for each element's outermost atoms, however deep those lie. Each is within a sphere whose radius is about 0.4 of its atom's shortest bond, so a change in that bond at the face changes the value by that alone.", "The cut breaks 18.3 Ba–O (2.56 to 3.30 Å) and 2.6 Ru–O (1.93 Å) bonds per nm², for the two new faces together.", "The slab's two sides differ, so its energy and stress are their means, and any pair of numbers is in the order of the terminations.", "The slab is bare and stoichiometric. A learned potential (PET-OMat) chose its cut and starting positions, from which r²SCAN relaxed it, with its middle held. A reconstruction may have been missed, and no other thickness was tried.", "The remaining notes are on the crystal's structure and ground state.", "Without a U, r²SCAN can turn an insulating oxide or halide with moments into a metal.", "r²SCAN can give a metal moments that are too large, or that the real one lacks, and can choose the wrong order."], "caution": "Some of these results are doubtful; see the notes after them.", "structure": {"cell": {"a": 10.41, "b": 6.052, "c": 6.326, "beta": 123.18}, "sites": [["Ba", "2a", 0, 0, 0], ["Ba", "4i", 0.2394, 0, 0.7228], ["Ru", "2d", 0, 0.5, 0.5], ["O", "4i", 0.2955, 0, 0.2082], ["O", "8j", 0.0558, 0.2746, 0.3478]], "relaxed_in": "r²SCAN", "starting_structure": "a calculated one from the Alexandria database", "slab": {"atoms": 60, "thickness_A": 13.1, "surface_cell": {"a": 6.02, "b": 12.68, "gamma": 90.1}}}, "values": {"mean_surface_energy_J_per_m2": 0.58, "work_function_eV": [3.5, 4.1], "mean_tensile_surface_stress_averaged_over_directions_N_per_m": 0.2, "outer_atoms_move_out_from_slab_middle_A": [{"O": -0.07}, {"O": 0.66}], "moment_within_spheres_of_topmost_atoms_μB": [{"Ru": 1.09}, {"Ru": 0.7}], "their_moment_within_spheres_in_the_crystal_μB": [{"Ru": 1.06}, {"Ru": 1.06}]}, "ground_state": {"method": "r²SCAN", "program": "dft", "energy_above_hull_meV_per_atom": 59, "magnetic_order": "antiferromagnetic", "kind_of_order_is_decided_in_this_method": false}, "notes_on_the_results": {"notes": ["Relaxing moves O atoms by up to 1.3 Å, so the values are of a face that has rearranged, and may no longer end as it was cut.", "The remaining notes are on the crystal's structure and ground state.", "The magnetic order is undecided, since the lowest states are too close to rank with confidence.", "The ground state leaves out spin–orbit coupling, which is strong on Ru, and can change or remove the moments, and with them the order and any gap."]}, "run_times": {"this_property": ["The learned potential PET-OMat, first guess at the structure, which DFT may not use (20 atoms): 8 s on 4 vCPUs (Intel Xeon).", "The learned potential PET-OMat, screening and relaxations of candidate slabs, 5 runs: from 85 s (at most 96 atoms, 1 face) to 7.2 min (at most 96 atoms, 12 faces) on 16 vCPUs (Intel Xeon), summing to 15 min.", "r²SCAN relaxation in a fixed cell, 4 runs (spin-polarised, cell with vacuum): from 3.8 min (40 atoms, 24 k-points, 6 steps) to 8.8 min (60 atoms, 24 k-points, 9 steps) on 16 vCPUs (AMD EPYC), summing to 26 min.", "r²SCAN single point, 7 runs (spin-polarised): from 77 s (20 atoms, 675 k-points) to 10 min (60 atoms, 45 k-points, cell with vacuum) on 16 vCPUs (AMD EPYC), summing to 34 min.", "Together these used 20 vCPU-hours.", "These runs were for 4 cuts of its faces together."]}}